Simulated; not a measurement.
{"material": "amorphous Hf₅₇Al₂₈Si₁₅ oxide", "family": "amorphous high-κ oxides", "design": {"base": "Hf", "second": "Al", "second_percent": 28, "third": "Si", "third_percent": 15, "fourth": null, "fourth_percent": 0, "nitrogen": 0}, "nominal_atomic_percent": {"Al": 9.79, "Hf": 19.93, "O": 65.03, "Si": 5.24}, "method": "One cell of this glass, which learned potentials quenched from the melt and DFT then relaxed. One cell's values scatter about the glass's. Springs kept the hot anions from pairing. So fast a quench leaves more disorder than a real glass has, and the composition may really crystallise or unmix. VASP then calculated the cells in r²SCAN+rVV10 at one k-point, without spin. A cell counts as relaxed if no force is over 0.15 eV/Å. A learned potential proposes how the ions follow a strain or a field, and directions in which it slides are pinned. That can leave one cell's modulus a fifth too high. The moduli are Voigt's averages, an upper bound. Neighbours are counted within 1.32 times the cation's usual distance to its three nearest anions, and their means are over the cations. The mean bond length averages each kind of bond's median. The formation energy is from the elements' crystals and molecules, whose runs had their own cutoff and k-meshes, with no correction. The electrons' responses are plain r²SCAN's. The spectrum is of independent electrons on a finer mesh, with the empty bands raised by HSE06's shift. Tauc's line is fitted where α is 30,000 to 200,000 per cm, and no gap is given where it ends well below the cells' lowest transitions. The index is at 633 nm, from ε∞ in a finite field, with that spectrum's dispersion.", "check_against_measurements": {"summary": "Against measurements on dense films and bulk glasses of oxides and oxynitrides, this method's mean error, and its root-mean-square error in a change, were: density 1% low and 5% (45 cases); Young's modulus 18% low and 21% (29 cases); index 1% high and 3% (34 cases); dielectric constant κ 3% low and 37% (76 cases); Tauc gap 13% low and 23% (31 cases, and 1 with no value). Over amorphous materials of all sorts, they were 1% high and 2% for 50 bond lengths, and 1% high and 13% for 53 coordination numbers. No formation energy or thermal conductivity was compared.", "properties": {"density": {"bar": "met", "least_change_taken_as_resolved": "12%"}, "Young's modulus": {"bar": "missed, with an error in a change of 21% (23% among films), against a bar of 11% and 64% for predicting no change", "least_change_taken_as_resolved": "26%"}, "refractive index": {"bar": "missed, with an error in a change of 4.1% among films, against a bar of 3.5% and 19% for predicting no change", "least_change_taken_as_resolved": "7%"}, "dielectric constant κ": {"bar": "missed, with an error in a change of 37% (45% among films), against a bar of 15% and 90% for predicting no change", "least_change_taken_as_resolved": "57%"}, "Tauc gap": {"bar": "missed, with an error in a change of 23%, against a bar of 9% and 39% for predicting no change", "least_change_taken_as_resolved": "26%"}, "mean bond length": {"bar": "missed, with an error in a change of 2.7% among films, against a bar of 2% and 22% for predicting no change", "least_change_taken_as_resolved": "4%"}, "mean coordination number": {"bar": "missed, with an error in a change of 13% (15% among films), against a bar of 10% and 69% for predicting no change", "least_change_taken_as_resolved": "17%"}}}, "atoms_in_the_cell": {"Al": 10, "Hf": 20, "O": 65, "Si": 5}, "density_g_per_cm3": 6.724, "youngs_modulus_gpa": 134.215, "mean_coordination": 5.371, "mean_bond_length_angstrom": 1.985, "formation_energy_ev_per_atom": -3.453, "static_dielectric_constant": 14.857, "refractive_index": 1.886, "tauc_gap_ev": 5.721, "bulk_modulus_gpa": 126.043, "shear_modulus_gpa": 50.742, "electronic_dielectric_constant": 3.473, "hse06_gap_between_levels_at_gamma_ev": 5.428, "failures": [], "structure_from_the_learned_potential": {"cubic_cell_side_angstrom": 10.75, "positions_angstrom": {"Al": [[5.32, 8.759, 5.296], [6.706, 5.621, 9.304], [7.438, 4.185, 1.213], [8.008, 8.549, 9.655], [8.408, 3.379, 9.246], [6.502, 9.992, 0.949], [8.408, 7.237, 1.25], [10.733, 8.016, 10.583], [3.201, 8.716, 0.603], [3.303, 3.062, 5.609]], "Hf": [[8.351, 9.428, 3.62], [5.286, 5.826, 6.249], [3.783, 0.517, 1.637], [8.792, 4.906, 6.388], [3.035, 7.18, 4.047], [2.265, 10.379, 5.867], [1.36, 5.597, 6.804], [10.341, 7.067, 4.422], [5.534, 6.832, 2.213], [8.226, 0.466, 8.782], [9.688, 1.206, 1.383], [3.823, 3.749, 2.436], [6.505, 1.801, 2.718], [10.447, 8.886, 7.198], [0.482, 3.941, 3.776], [0.549, 2.319, 7.43], [3.269, 7.954, 7.784], [1.96, 3.012, 10.482], [3.655, 5.66, 9.979], [5.314, 2.469, 10.102]], "O": [[3.279, 6.473, 6.094], [7.148, 2.089, 9.294], [4.431, 1.72, 3.094], [7.445, 5.821, 1.855], [3.463, 7.836, 9.847], [9.592, 8.807, 5.189], [6.97, 9.928, 9.987], [2.984, 10.021, 7.896], [5.091, 8.16, 6.946], [1.358, 5.846, 4.559], [8.697, 9.216, 8.194], [0.38, 0.116, 7.083], [6.955, 8.365, 1.806], [7.219, 5.996, 5.944], [0.208, 2.402, 5.439], [1.954, 1.636, 8.88], [9.682, 5.073, 4.462], [6.594, 1.624, 4.64], [6.577, 4.183, 10.365], [4.751, 4.027, 5.731], [0.716, 4.494, 10.017], [5.791, 1.052, 0.862], [10.572, 2.074, 3.137], [9.362, 0.506, 10.402], [9.569, 2.226, 8.471], [5.118, 6.197, 0.431], [1.259, 8.609, 0.914], [4.542, 1.084, 8.952], [1.138, 8.165, 3.492], [8.175, 2.65, 1.879], [3.59, 2.301, 0.749], [9.125, 7.627, 2.925], [7.948, 4.776, 8.283], [10.285, 10.159, 2.362], [4.096, 5.527, 3.203], [6.733, 9.478, 4.632], [0.179, 4.513, 1.943], [2.116, 3.726, 6.754], [9.143, 8.623, 0.266], [3.055, 1.376, 5.979], [5.849, 3.652, 2.058], [3.527, 7.677, 2.115], [2.328, 6.165, 8.427], [5.215, 7.226, 4.389], [2.82, 4.664, 0.881], [9.037, 4.096, 0.052], [3.83, 3.723, 9.429], [0.876, 10.731, 4.494], [9.002, 0.683, 4.677], [1.618, 8.371, 6.509], [7.641, 0.654, 6.897], [2.879, 10.477, 10.521], [4.766, 9.567, 1.187], [10.257, 6.7, 6.497], [2.476, 3.397, 3.954], [0.669, 1.97, 0.717], [7.679, 0.082, 2.193], [5.207, 5.838, 8.372], [7.522, 6.954, 10.032], [10.102, 6.45, 0.498], [10.586, 4.301, 7.311], [0.373, 8.202, 8.932], [2.279, 10.314, 2.414], [8.333, 3.049, 5.912], [3.615, 9.189, 4.86]], "Si": [[10.432, 4.871, 0.441], [7.837, 1.556, 5.623], [0.977, 9.381, 2.386], [10.565, 1.155, 4.471], [3.097, 0.402, 9.053]]}}, "structure_relaxed_by_dft": {"cubic_cell_side_angstrom": 10.742, "positions_angstrom": {"Al": [[5.317, 8.762, 5.289], [6.695, 5.627, 9.307], [7.425, 4.189, 1.213], [8.007, 8.549, 9.652], [8.407, 3.377, 9.24], [6.495, 9.999, 0.95], [8.406, 7.227, 1.237], [10.727, 8.008, 10.563], [3.184, 8.716, 0.614], [3.304, 3.058, 5.606]], "Hf": [[8.343, 9.414, 3.593], [5.289, 5.839, 6.246], [3.78, 0.515, 1.647], [8.788, 4.905, 6.391], [3.025, 7.163, 4.048], [2.261, 10.362, 5.856], [1.354, 5.592, 6.8], [10.327, 7.059, 4.414], [5.52, 6.863, 2.205], [8.233, 0.472, 8.781], [9.684, 1.212, 1.377], [3.827, 3.75, 2.433], [6.5, 1.802, 2.717], [10.428, 8.867, 7.179], [0.48, 3.928, 3.796], [0.553, 2.302, 7.414], [3.26, 7.947, 7.78], [1.97, 3.01, 10.468], [3.653, 5.667, 9.973], [5.308, 2.474, 10.108]], "O": [[3.274, 6.469, 6.097], [7.155, 2.082, 9.324], [4.43, 1.724, 3.098], [7.431, 5.824, 1.856], [3.453, 7.838, 9.846], [9.579, 8.795, 5.176], [6.974, 9.928, 9.989], [2.963, 10.012, 7.887], [5.083, 8.151, 6.933], [1.355, 5.833, 4.573], [8.697, 9.21, 8.191], [0.37, 0.117, 7.061], [6.973, 8.378, 1.813], [7.223, 6.016, 5.948], [0.204, 2.392, 5.426], [1.959, 1.625, 8.87], [9.677, 5.066, 4.466], [6.577, 1.642, 4.643], [6.562, 4.19, 10.359], [4.744, 4.036, 5.728], [0.724, 4.49, 10.015], [5.771, 1.039, 0.87], [10.572, 2.063, 3.123], [9.391, 0.493, 10.39], [9.567, 2.23, 8.466], [5.128, 6.221, 0.417], [1.249, 8.597, 0.913], [4.549, 1.076, 8.962], [1.132, 8.145, 3.49], [8.168, 2.657, 1.874], [3.585, 2.308, 0.761], [9.13, 7.609, 2.908], [7.939, 4.778, 8.285], [10.267, 10.148, 2.365], [4.099, 5.532, 3.19], [6.721, 9.476, 4.609], [0.185, 4.504, 1.952], [2.105, 3.717, 6.742], [9.144, 8.619, 0.263], [3.037, 1.375, 5.98], [5.841, 3.647, 2.039], [3.506, 7.671, 2.115], [2.336, 6.153, 8.422], [5.21, 7.223, 4.387], [2.823, 4.668, 0.877], [9.028, 4.096, 0.054], [3.831, 3.718, 9.423], [0.874, 10.71, 4.48], [8.988, 0.679, 4.666], [1.611, 8.365, 6.489], [7.639, 0.655, 6.898], [2.89, 10.471, 10.526], [4.77, 9.545, 1.222], [10.242, 6.696, 6.5], [2.479, 3.4, 3.953], [0.68, 1.967, 0.716], [7.671, 0.095, 2.186], [5.203, 5.842, 8.364], [7.531, 6.952, 10.035], [10.096, 6.446, 0.5], [10.577, 4.294, 7.296], [0.389, 8.189, 8.913], [2.278, 10.288, 2.404], [8.34, 3.043, 5.916], [3.61, 9.176, 4.85]], "Si": [[10.428, 4.864, 0.45], [7.827, 1.553, 5.617], [0.967, 9.364, 2.388], [10.553, 1.143, 4.46], [3.099, 0.397, 9.048]]}}, "run_times": ["melt and quench on the learned potential PET-MAD-S 1.6 (with VASP's single points, to correct its pressure), 6 runs (100 to 103 atoms): 6,459 to 8,254 s each on 4 vCPUs (AMD EPYC).", "r²SCAN+rVV10 relaxation in VASP, 6 runs (100 to 103 atoms): 406 to 1,111 s each on 16 vCPUs (AMD EPYC, Intel Xeon).", "r²SCAN response to a field in VASP, 4 runs (100 to 103 atoms): 1,271 to 2,251 s each on 16 vCPUs (AMD EPYC).", "r²SCAN+rVV10 force constants in VASP, 4 runs (100 to 103 atoms): 333 to 848 s each on 16 vCPUs (AMD EPYC).", "r²SCAN+rVV10 elastic constants in VASP, 6 runs (100 to 103 atoms): 738 to 1,164 s each on 16 vCPUs (AMD EPYC, Intel Xeon).", "HSE06 levels in VASP, 4 runs (100 to 103 atoms): 197 to 269 s each on 16 vCPUs (AMD EPYC, Intel Xeon).", "r²SCAN optical spectrum in VASP, 4 runs (100 to 103 atoms): 559 to 1,027 s each on 16 vCPUs (AMD EPYC)."]}